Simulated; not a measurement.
{"series": "W in conducting borides, oxides and phosphides, on a metal's site", "what_changes": "the host", "about": "These values are gathered from the members' own records, and the series may have further members that aren't given here. A pair of members is compared in the methods that have both. The methods disagree on it if two put it in opposite orders, each by more than any stated margin, and it's otherwise too close to tell if one is within that margin. Signs are counted likewise. A percentage is null where the mean size is within the margin. Agreement between methods doesn't show that they're right.", "quantities": [{"quantity": "the solution energy from the guest's element, with the replaced atom going to its own pure element, in eV", "methods_and_checks": [{"for": ["TiB₂ (Ti site)", "ZrB₂ (Zr site)", "NbB₂ (Nb site)", "MoP (Mo site)", "HfB₂ (Hf site)", "TaB₂ (Ta site)", "IrO₂ (Ir site)"], "about": "Calculated in the DFT code at 0 K, at r²SCAN's structures, which began from a learned potential's search. The other methods are single points. These solution energies haven't been checked against measurements."}, {"for": ["RuO₂ (Ru site)"], "about": "The other methods are single points. These solution energies haven't been checked against measurements."}], "members": [{"member": "TiB₂ (Ti site)", "note": "Its own record lists a doubt.", "r²SCAN": 2.27, "PBEsol": 2.01, "RPBE": 2.01, "optB86b-vdW": 2.11}, {"member": "ZrB₂ (Zr site)", "note": "Its own record lists a doubt.", "r²SCAN": 2.94, "PBEsol": 2.66, "RPBE": 2.64, "optB86b-vdW": 2.73}, {"member": "NbB₂ (Nb site)", "note": "Its own record lists a doubt.", "r²SCAN": 2.09, "PBEsol": 1.93, "RPBE": 1.93, "optB86b-vdW": 1.95}, {"member": "MoP (Mo site)", "r²SCAN": 0.53, "PBEsol": 0.5, "RPBE": 0.51, "optB86b-vdW": 0.5}, {"member": "RuO₂ (Ru site)"}, {"member": "HfB₂ (Hf site)", "note": "Its own record lists a doubt.", "r²SCAN": 2.98, "PBEsol": 2.73, "RPBE": 2.69, "optB86b-vdW": 2.77}, {"member": "TaB₂ (Ta site)", "note": "Its own record lists a doubt.", "r²SCAN": 1.93, "PBEsol": 1.85, "RPBE": 1.76, "optB86b-vdW": 1.82}, {"member": "IrO₂ (Ir site)", "r²SCAN": -3.58, "PBEsol": -3.14, "RPBE": -3.35, "optB86b-vdW": -3.33}]}, {"quantity": "the migration barrier of the guest and a vacancy as a pair, along the easiest direction, in eV", "methods_and_checks": [{"for": ["TiB₂ (Ti site)", "ZrB₂ (Zr site)", "NbB₂ (Nb site)", "MoP (Mo site)", "HfB₂ (Hf site)", "TaB₂ (Ta site)", "IrO₂ (Ir site)"], "about": "Calculated in the DFT code at 0 K, at r²SCAN's structures, which began from a learned potential's search. The other methods are single points. In compounds, activation energies were on average 51% off the measured ones, and 9 of 10 were too high. That misses our mark for the values."}, {"for": ["RuO₂ (Ru site)"], "about": "The other methods are single points. In compounds, activation energies were on average 51% off the measured ones, and 9 of 10 were too high. That misses our mark for the values."}], "members": [{"member": "TiB₂ (Ti site)", "note": "Its own record lists a doubt.", "r²SCAN": 7.75, "PBEsol": 7.96, "RPBE": 7.44, "optB86b-vdW": 7.6}, {"member": "ZrB₂ (Zr site)", "note": "Its own record lists a doubt.", "r²SCAN": 6.7, "PBEsol": 7.05, "RPBE": 6.59, "optB86b-vdW": 6.73}, {"member": "NbB₂ (Nb site)", "note": "Its own record lists a doubt.", "r²SCAN": 5.66, "PBEsol": 6.03, "RPBE": 5.55, "optB86b-vdW": 5.66}, {"member": "MoP (Mo site)", "note": "Its own record lists a doubt.", "r²SCAN": 4.45, "PBEsol": 4.5, "RPBE": 4.21, "optB86b-vdW": 4.33}, {"member": "RuO₂ (Ru site)"}, {"member": "HfB₂ (Hf site)", "note": "Its own record lists a doubt.", "r²SCAN": 7.01, "PBEsol": 7.3, "RPBE": 6.77, "optB86b-vdW": 6.97}, {"member": "TaB₂ (Ta site)", "note": "Its own record lists a doubt.", "r²SCAN": 5.69, "PBEsol": 5.99, "RPBE": 5.45, "optB86b-vdW": 5.61}, {"member": "IrO₂ (Ir site)", "note": "Its own record lists a doubt.", "r²SCAN": 5.74, "PBEsol": 5.55, "RPBE": 5.19, "optB86b-vdW": 5.4}]}, {"quantity": "the activation energy at a fixed concentration of vacancies, in eV", "methods_and_checks": [{"for": ["TiB₂ (Ti site)", "ZrB₂ (Zr site)", "NbB₂ (Nb site)", "MoP (Mo site)", "HfB₂ (Hf site)", "TaB₂ (Ta site)", "IrO₂ (Ir site)"], "about": "Calculated in the DFT code at 0 K, at r²SCAN's structures, which began from a learned potential's search. The other methods are single points. In compounds, activation energies were on average 51% off the measured ones, and 9 of 10 were too high. That misses our mark for the values."}, {"for": ["RuO₂ (Ru site)"], "about": "The other methods are single points. In compounds, activation energies were on average 51% off the measured ones, and 9 of 10 were too high. That misses our mark for the values."}], "members": [{"member": "TiB₂ (Ti site)", "note": "Its own record lists a doubt.", "r²SCAN": 7.18, "PBEsol": 7.4, "RPBE": 6.9, "optB86b-vdW": 7.04}, {"member": "ZrB₂ (Zr site)", "note": "Its own record lists a doubt.", "r²SCAN": 6.02, "PBEsol": 6.37, "RPBE": 5.93, "optB86b-vdW": 6.06}, {"member": "NbB₂ (Nb site)", "note": "Its own record lists a doubt.", "r²SCAN": 5.5, "PBEsol": 5.87, "RPBE": 5.39, "optB86b-vdW": 5.51}, {"member": "MoP (Mo site)", "note": "Its own record lists a doubt.", "r²SCAN": 4.32, "PBEsol": 4.38, "RPBE": 4.09, "optB86b-vdW": 4.21}, {"member": "RuO₂ (Ru site)"}, {"member": "HfB₂ (Hf site)", "note": "Its own record lists a doubt.", "r²SCAN": 6.36, "PBEsol": 6.65, "RPBE": 6.13, "optB86b-vdW": 6.32}, {"member": "TaB₂ (Ta site)", "note": "Its own record lists a doubt.", "r²SCAN": 5.57, "PBEsol": 5.83, "RPBE": 5.33, "optB86b-vdW": 5.46}, {"member": "IrO₂ (Ir site)", "note": "Its own record lists a doubt.", "r²SCAN": 3.65, "PBEsol": 3.52, "RPBE": 3.24, "optB86b-vdW": 3.44}]}, {"quantity": "the binding energy of the lowest pair of the guest and a vacancy, positive where they attract, in eV", "methods_and_checks": [{"for": ["TiB₂ (Ti site)", "ZrB₂ (Zr site)", "NbB₂ (Nb site)", "MoP (Mo site)", "HfB₂ (Hf site)", "TaB₂ (Ta site)", "IrO₂ (Ir site)"], "about": "Calculated in the DFT code at 0 K, at r²SCAN's structures, which began from a learned potential's search. The other methods are single points. In compounds, activation energies were on average 51% off the measured ones, and 9 of 10 were too high. That misses our mark for the values."}, {"for": ["RuO₂ (Ru site)"], "about": "The other methods are single points. In compounds, activation energies were on average 51% off the measured ones, and 9 of 10 were too high. That misses our mark for the values."}], "members": [{"member": "TiB₂ (Ti site)", "note": "Its own record lists a doubt.", "r²SCAN": 0.58, "PBEsol": 0.57, "RPBE": 0.55, "optB86b-vdW": 0.55}, {"member": "ZrB₂ (Zr site)", "note": "Its own record lists a doubt.", "r²SCAN": 0.68, "PBEsol": 0.68, "RPBE": 0.66, "optB86b-vdW": 0.67}, {"member": "NbB₂ (Nb site)", "note": "Its own record lists a doubt.", "r²SCAN": 0.16, "PBEsol": 0.17, "RPBE": 0.16, "optB86b-vdW": 0.16}, {"member": "MoP (Mo site)", "note": "Its own record lists a doubt.", "r²SCAN": 0.13, "PBEsol": 0.11, "RPBE": 0.12, "optB86b-vdW": 0.12}, {"member": "RuO₂ (Ru site)"}, {"member": "HfB₂ (Hf site)", "note": "Its own record lists a doubt.", "r²SCAN": 0.65, "PBEsol": 0.65, "RPBE": 0.63, "optB86b-vdW": 0.64}, {"member": "TaB₂ (Ta site)", "note": "Its own record lists a doubt.", "r²SCAN": 0.12, "PBEsol": 0.17, "RPBE": 0.12, "optB86b-vdW": 0.14}, {"member": "IrO₂ (Ir site)", "note": "Its own record lists a doubt.", "r²SCAN": 2.08, "PBEsol": 2.03, "RPBE": 1.94, "optB86b-vdW": 1.96}]}]}